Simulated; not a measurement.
{"material": "Al₀.₆₂₅Ga₀.₃₇₅As/Ge on GaAs(110)", "family": "junctions between semiconductors of different families", "design": {"substrate": "GaAs", "face": "110", "first": "Al0.625Ga0.375As", "second": "Ge"}, "junction": "Al₀.₆₂₅Ga₀.₃₇₅As/Ge on GaAs(110)", "substrate": "GaAs", "face": "110", "method": "VASP. Each layer is strained to the substrate's lattice and relaxed in r²SCAN+rVV10. Its band edges are HSE06's, plus the shift that spin–orbit coupling gives the valence edge in r²SCAN. A superlattice of the two, relaxed in r²SCAN, lines them up. An alloy's conduction edge is the centre of its lowest unfolded valley. Its valence edge comes from the centre of its cell's three top levels, split again by the standard three-band formula, with its parents' calculated splitting under this strain and the cell's own strength of spin–orbit coupling.", "check_against_measurements": {"summary": "Against 14 measured junctions between families, the barrier for holes missed by 0.38 eV on average and by up to 0.75. Ten have germanium or its tin alloy as one side, six of them from one laboratory, and all ten steps came out too large in size. Only two join a III–V to a II–VI, and both came out about 0.2 eV too small. The other two, with silicon and copper chloride, came out 0.6 eV too small, and silicon-rich layers were left out of these rules after that was seen. Ten were measured on (001), where the offset depends on the interface's make-up, and all were calculated on (110). Barriers for electrons missed by 0.34 on average, their changes were no better than predicting none, and the gaps weren't scored.", "properties": {"barrier for holes": {"bar": "missed, with values 0.38 eV off on average against a bar of 0.34, though its error in a change is 0.17 where predicting no change has 0.49", "least_change_taken_as_resolved": "0.65 eV"}}, "failed": {"barrier for electrons": "an error in a change of 0.34 eV, against a bar of 0.17 and 0.33 for predicting no change"}}, "limits": "The atoms are at rest and the interfaces abrupt. Each layer is taken as coherent and uniform, whether or not it could be grown so. This method's gaps are mostly too small, by up to about 0.3 eV in cubic III–V compounds, 0.5 in cubic II–VI ones and 0.9 in ZnO, so it can close a narrow gap that is really open. Real interfaces between families mix and dope each other, which is left out. Against the centre of the top levels in cells of 256 atoms, in r²SCAN without spin–orbit coupling, an alloy's valence edge was mostly within 0.04 eV, but up to 0.12 too low in alloys of very unlike anions, whose highest, partly localised level lay up to 0.18 above it. The small cell also mixes the valleys, so the conduction edge can lie 0.3 eV above the cell's lowest level, and is then uncertain by about 0.1.", "definition": "A barrier is the step in energy that a carrier meets in passing from the first layer into the second, as the mean of the superlattice's two interfaces. For electrons it is the second layer's conduction edge less the first's, and for holes the first layer's valence edge less the second's.", "barriers_eV": {"HSE06": {"electrons": -0.245, "holes": -0.998}, "HSE06 with spin–orbit coupling": {"electrons": -0.245, "holes": -0.996}}, "alignment_as_calculated": "of type I, with both carriers in the second layer, though its smaller barrier is near enough to zero for the method's error to change the type", "first_layer": {"material": "Al0.625Ga0.375As", "cell": "one special quasirandom structure of 32 atoms", "unstrained_a_by_Vegards_law_A": 5.66, "mean_strain_in_plane_percent": -0.16, "strain_along_growth_axis_percent": 0.12, "mean_tensile_stress_in_plane_GPa": -0.3, "mean_bond_lengths_A": {"Al–As": 2.449, "Ga–As": 2.45}, "band_gap_eV": {"HSE06": 2.05, "HSE06 with spin–orbit coupling": 1.952}, "HSE06_valleys_above_conduction_edge_eV": {"X": [0.01, 0.01, 0.0], "Δ": [0.1, 0.1, 0.08], "Γ": [0.22], "L": [0.37, 0.37, 0.34, 0.34]}, "splitting_of_top_two_valence_bands_from_its_parents_under_this_strain_eV": 0.013, "small_cells_own_highest_level_above_the_valence_edge_eV": -0.0, "structure_before_relaxing": {"cell_A": [[7.992, 0.0, 0.0], [0.0, 11.302, 0.0], [0.0, 0.0, 8.012]], "symbols": ["Al", "As", "Al", "As", "Al", "As", "Al", "As", "Al", "As", "Al", "As", "Ga", "As", "Ga", "As", "Al", "As", "Al", "As", "Ga", "As", "Al", "As", "Ga", "As", "Al", "As", "Ga", "As", "Ga", "As"], "positions_A": [[0.0, 0.0, 1.002], [0.0, 1.413, 3.005], [1.998, 2.826, 3.005], [1.998, 4.238, 1.002], [0.0, 0.0, 5.008], [0.0, 1.413, 7.011], [1.998, 2.826, 7.011], [1.998, 4.238, 5.008], [0.0, 5.651, 1.002], [0.0, 7.064, 3.005], [1.998, 8.476, 3.005], [1.998, 9.889, 1.002], [0.0, 5.651, 5.008], [0.0, 7.064, 7.011], [1.998, 8.476, 7.011], [1.998, 9.889, 5.008], [3.996, 0.0, 1.002], [3.996, 1.413, 3.005], [5.994, 2.826, 3.005], [5.994, 4.238, 1.002], [3.996, 0.0, 5.008], [3.996, 1.413, 7.011], [5.994, 2.826, 7.011], [5.994, 4.238, 5.008], [3.996, 5.651, 1.002], [3.996, 7.064, 3.005], [5.994, 8.476, 3.005], [5.994, 9.889, 1.002], [3.996, 5.651, 5.008], [3.996, 7.064, 7.011], [5.994, 8.476, 7.011], [5.994, 9.889, 5.008]]}, "structure_after_relaxing": {"cell_A": [[7.992, 0.0, 0.0], [0.0, 11.302, 0.0], [0.0, 0.0, 8.014]], "symbols": ["Al", "As", "Al", "As", "Al", "As", "Al", "As", "Al", "As", "Al", "As", "Ga", "As", "Ga", "As", "Al", "As", "Al", "As", "Ga", "As", "Al", "As", "Ga", "As", "Al", "As", "Ga", "As", "Ga", "As"], "positions_A": [[0.0, -0.001, 0.999], [0.0, 1.412, 3.005], [1.999, 2.828, 3.006], [1.997, 4.237, 1.001], [0.0, 0.003, 5.013], [0.0, 1.416, 7.013], [1.999, 2.828, 7.012], [1.998, 4.237, 5.01], [0.0, 5.653, 1.004], [-0.0, 7.065, 3.005], [1.999, 8.473, 3.006], [1.998, 9.887, 1.004], [-0.0, 5.655, 5.009], [0.0, 7.063, 7.013], [1.999, 8.477, 7.01], [1.996, 9.887, 5.006], [3.996, -0.003, 0.998], [3.996, 1.411, 3.004], [5.993, 2.828, 3.006], [5.995, 4.237, 1.001], [3.996, -0.002, 5.012], [3.996, 1.414, 7.013], [5.993, 2.828, 7.012], [5.994, 4.237, 5.01], [3.996, 5.653, 1.003], [3.996, 7.065, 3.005], [5.993, 8.473, 3.006], [5.994, 9.887, 1.004], [3.996, 5.653, 5.008], [3.996, 7.063, 7.012], [5.993, 8.477, 7.01], [5.995, 9.887, 5.006]]}}, "second_layer": {"material": "Ge", "cell": "four atoms", "unstrained_a_by_Vegards_law_A": 5.65, "mean_strain_in_plane_percent": 0.02, "strain_along_growth_axis_percent": 0.04, "mean_tensile_stress_in_plane_GPa": -0.0, "mean_bond_lengths_A": {"Ge–Ge": 2.447}, "band_gap_eV": {"HSE06": 0.806, "HSE06 with spin–orbit coupling": 0.711}, "HSE06_valleys_above_conduction_edge_eV": {"L": [0.0, 0.0, -0.0, -0.0], "Γ": [0.08], "Δ": [0.24, 0.24, 0.24], "X": [0.44, 0.44, 0.44]}, "r2SCAN_splitting_of_top_two_valence_bands_eV": 0.002, "structure_before_relaxing": {"cell_A": [[3.996, 0.0, 0.0], [0.0, 5.651, 0.0], [0.0, 0.0, 3.995]], "symbols": ["Ge", "Ge", "Ge", "Ge"], "positions_A": [[0.0, 0.0, 0.999], [0.0, 1.413, 2.996], [1.998, 2.826, 2.996], [1.998, 4.238, 0.999]]}, "structure_after_relaxing": {"cell_A": [[3.996, 0.0, 0.0], [0.0, 5.651, 0.0], [0.0, 0.0, 3.997]], "symbols": ["Ge", "Ge", "Ge", "Ge"], "positions_A": [[0.0, 0.0, 0.999], [-0.0, 1.413, 2.998], [1.998, 2.826, 2.998], [1.998, 4.238, 0.999]]}}, "superlattice_before_relaxing": {"cell_A": [[7.992, 0.0, 0.0], [0.0, 11.302, 0.0], [0.0, 0.0, 32.016]], "symbols": ["Al", "As", "Al", "As", "Al", "As", "Al", "As", "Al", "As", "Al", "As", "Ga", "As", "Ga", "As", "Al", "As", "Al", "As", "Ga", "As", "Al", "As", "Ga", "As", "Al", "As", "Ga", "As", "Ga", "As", "Al", "As", "Al", "As", "Al", "As", "Al", "As", "Al", "As", "Al", "As", "Ga", "As", "Ga", "As", "Al", "As", "Al", "As", "Ga", "As", "Al", "As", "Ga", "As", "Al", "As", "Ga", "As", "Ga", "As", "Ge", "Ge", "Ge", "Ge", "Ge", "Ge", "Ge", "Ge", "Ge", "Ge", "Ge", "Ge", "Ge", "Ge", "Ge", "Ge", "Ge", "Ge", "Ge", "Ge", "Ge", "Ge", "Ge", "Ge", "Ge", "Ge", "Ge", "Ge", "Ge", "Ge", "Ge", "Ge", "Ge", "Ge", "Ge", "Ge", "Ge", "Ge", "Ge", "Ge", "Ge", "Ge", "Ge", "Ge", "Ge", "Ge", "Ge", "Ge", "Ge", "Ge", "Ge", "Ge", "Ge", "Ge", "Ge", "Ge", "Ge", "Ge", "Ge", "Ge", "Ge", "Ge", "Ge", "Ge"], "positions_A": [[-0.0, 11.301, 0.999], [0.0, 1.412, 3.005], [1.999, 2.828, 3.006], [1.997, 4.237, 1.001], [0.0, 0.003, 5.013], [0.0, 1.416, 7.013], [1.999, 2.828, 7.012], [1.998, 4.237, 5.01], [0.0, 5.653, 1.004], [-0.0, 7.065, 3.005], [1.999, 8.473, 3.006], [1.998, 9.887, 1.004], [7.992, 5.655, 5.009], [-0.0, 7.063, 7.013], [1.999, 8.477, 7.01], [1.996, 9.887, 5.006], [3.996, 11.299, 0.998], [3.996, 1.411, 3.004], [5.993, 2.828, 3.006], [5.995, 4.237, 1.001], [3.996, 11.3, 5.012], [3.996, 1.414, 7.013], [5.993, 2.828, 7.012], [5.994, 4.237, 5.01], [3.996, 5.653, 1.003], [3.996, 7.065, 3.005], [5.993, 8.473, 3.006], [5.994, 9.887, 1.004], [3.996, 5.653, 5.008], [3.996, 7.063, 7.012], [5.993, 8.477, 7.01], [5.995, 9.887, 5.006], [-0.0, 11.301, 9.013], [0.0, 1.412, 11.019], [1.999, 2.828, 11.02], [1.997, 4.237, 9.015], [0.0, 0.003, 13.027], [0.0, 1.416, 15.028], [1.999, 2.828, 15.026], [1.998, 4.237, 13.024], [0.0, 5.653, 9.019], [-0.0, 7.065, 11.019], [1.999, 8.473, 11.02], [1.998, 9.887, 9.018], [7.992, 5.655, 13.023], [-0.0, 7.063, 15.028], [1.999, 8.477, 15.024], [1.996, 9.887, 13.02], [3.996, 11.299, 9.013], [3.996, 1.411, 11.018], [5.993, 2.828, 11.02], [5.995, 4.237, 9.015], [3.996, 11.3, 13.026], [3.996, 1.414, 15.027], [5.993, 2.828, 15.026], [5.994, 4.237, 13.024], [3.996, 5.653, 9.017], [3.996, 7.065, 11.02], [5.993, 8.473, 11.02], [5.994, 9.887, 9.018], [3.996, 5.653, 13.022], [3.996, 7.063, 15.026], [5.993, 8.477, 15.024], [5.995, 9.887, 13.02], [0.0, 0.0, 17.028], [0.0, 1.413, 19.026], [1.998, 2.826, 19.026], [1.998, 4.238, 17.028], [0.0, 0.0, 21.024], [0.0, 1.413, 23.023], [1.998, 2.826, 23.023], [1.998, 4.238, 21.024], [0.0, 0.0, 25.021], [0.0, 1.413, 27.02], [1.998, 2.826, 27.02], [1.998, 4.238, 25.021], [0.0, 0.0, 29.018], [0.0, 1.413, 31.016], [1.998, 2.826, 31.016], [1.998, 4.238, 29.018], [0.0, 5.651, 17.028], [0.0, 7.064, 19.026], [1.998, 8.477, 19.026], [1.998, 9.889, 17.028], [0.0, 5.651, 21.024], [0.0, 7.064, 23.023], [1.998, 8.477, 23.023], [1.998, 9.889, 21.024], [0.0, 5.651, 25.021], [0.0, 7.064, 27.02], [1.998, 8.477, 27.02], [1.998, 9.889, 25.021], [0.0, 5.651, 29.018], [0.0, 7.064, 31.016], [1.998, 8.477, 31.016], [1.998, 9.889, 29.018], [3.996, 0.0, 17.028], [3.996, 1.413, 19.026], [5.994, 2.826, 19.026], [5.994, 4.238, 17.028], [3.996, 0.0, 21.024], [3.996, 1.413, 23.023], [5.994, 2.826, 23.023], [5.994, 4.238, 21.024], [3.996, 0.0, 25.021], [3.996, 1.413, 27.02], [5.994, 2.826, 27.02], [5.994, 4.238, 25.021], [3.996, 0.0, 29.018], [3.996, 1.413, 31.016], [5.994, 2.826, 31.016], [5.994, 4.238, 29.018], [3.996, 5.651, 17.028], [3.996, 7.064, 19.026], [5.994, 8.477, 19.026], [5.994, 9.889, 17.028], [3.996, 5.651, 21.024], [3.996, 7.064, 23.023], [5.994, 8.477, 23.023], [5.994, 9.889, 21.024], [3.996, 5.651, 25.021], [3.996, 7.064, 27.02], [5.994, 8.477, 27.02], [5.994, 9.889, 25.021], [3.996, 5.651, 29.018], [3.996, 7.064, 31.016], [5.994, 8.477, 31.016], [5.994, 9.889, 29.018]]}, "superlattice_after_relaxing": {"cell_A": [[7.992, 0.0, 0.0], [0.0, 11.302, 0.0], [0.0, 0.0, 32.016]], "symbols": ["Al", "As", "Al", "As", "Al", "As", "Al", "As", "Al", "As", "Al", "As", "Ga", "As", "Ga", "As", "Al", "As", "Al", "As", "Ga", "As", "Al", "As", "Ga", "As", "Al", "As", "Ga", "As", "Ga", "As", "Al", "As", "Al", "As", "Al", "As", "Al", "As", "Al", "As", "Al", "As", "Ga", "As", "Ga", "As", "Al", "As", "Al", "As", "Ga", "As", "Al", "As", "Ga", "As", "Al", "As", "Ga", "As", "Ga", "As", "Ge", "Ge", "Ge", "Ge", "Ge", "Ge", "Ge", "Ge", "Ge", "Ge", "Ge", "Ge", "Ge", "Ge", "Ge", "Ge", "Ge", "Ge", "Ge", "Ge", "Ge", "Ge", "Ge", "Ge", "Ge", "Ge", "Ge", "Ge", "Ge", "Ge", "Ge", "Ge", "Ge", "Ge", "Ge", "Ge", "Ge", "Ge", "Ge", "Ge", "Ge", "Ge", "Ge", "Ge", "Ge", "Ge", "Ge", "Ge", "Ge", "Ge", "Ge", "Ge", "Ge", "Ge", "Ge", "Ge", "Ge", "Ge", "Ge", "Ge", "Ge", "Ge", "Ge", "Ge"], "positions_A": [[0.0, 11.262, 1.008], [0.0, 1.333, 3.036], [2.001, 2.74, 3.011], [2.003, 4.185, 1.023], [0.0, -0.074, 5.034], [0.0, 1.341, 7.026], [1.999, 2.752, 7.009], [1.999, 4.16, 5.008], [0.0, 5.607, 1.008], [0.0, 6.981, 3.034], [2.001, 8.382, 3.018], [1.997, 9.833, 1.03], [7.992, 5.578, 5.032], [-0.0, 6.988, 7.03], [1.999, 8.403, 7.013], [1.995, 9.811, 5.009], [3.996, 11.259, 1.007], [3.996, 1.329, 3.034], [5.991, 2.74, 3.011], [5.989, 4.185, 1.023], [3.996, 11.222, 5.034], [3.996, 1.34, 7.028], [5.992, 2.752, 7.009], [5.993, 4.16, 5.008], [3.996, 5.629, 0.975], [3.996, 6.978, 3.027], [5.991, 8.382, 3.018], [5.994, 9.833, 1.03], [3.996, 5.578, 5.027], [3.996, 6.988, 7.026], [5.993, 8.403, 7.013], [5.997, 9.811, 5.009], [-0.0, 11.225, 9.02], [-0.0, 1.337, 11.023], [2.0, 2.748, 11.003], [1.997, 4.16, 9.006], [-0.0, -0.091, 13.015], [-0.0, 1.359, 14.997], [1.997, 2.786, 15.022], [1.998, 4.154, 12.997], [-0.0, 5.575, 9.027], [-0.0, 6.987, 11.025], [1.998, 8.393, 11.008], [1.997, 9.813, 9.015], [7.992, 5.569, 13.026], [0.0, 7.022, 15.005], [1.999, 8.453, 15.049], [1.995, 9.801, 13.0], [3.996, 11.222, 9.02], [3.996, 1.334, 11.022], [5.992, 2.748, 11.003], [5.995, 4.16, 9.006], [3.996, 11.206, 13.019], [3.996, 1.362, 14.997], [5.995, 2.786, 15.022], [5.994, 4.154, 12.997], [3.996, 5.576, 9.025], [3.996, 6.988, 11.025], [5.994, 8.393, 11.008], [5.994, 9.813, 9.015], [3.996, 5.568, 13.024], [3.996, 7.021, 15.005], [5.992, 8.453, 15.048], [5.997, 9.801, 13.0], [-0.0, 0.021, 17.063], [-0.0, 1.508, 19.015], [1.998, 2.923, 19.024], [1.999, 4.266, 16.986], [-0.0, 0.083, 21.011], [-0.0, 1.494, 23.012], [1.998, 2.907, 23.027], [1.998, 4.318, 21.029], [0.0, 0.082, 25.011], [0.0, 1.493, 27.01], [1.997, 2.908, 27.028], [1.998, 4.319, 25.026], [0.0, 0.098, 29.015], [0.0, 1.438, 31.057], [1.998, 2.847, 30.972], [1.996, 4.333, 29.024], [-0.0, 5.674, 17.062], [-0.0, 7.156, 19.013], [1.998, 8.568, 19.031], [1.998, 9.914, 16.996], [-0.0, 5.732, 21.01], [-0.0, 7.144, 23.011], [1.998, 8.557, 23.026], [1.998, 9.972, 21.029], [0.0, 5.733, 25.011], [0.0, 7.146, 27.009], [1.998, 8.56, 27.028], [1.998, 9.97, 25.025], [0.0, 5.75, 29.012], [0.0, 7.085, 31.057], [1.993, 8.499, 30.973], [1.999, 9.986, 29.024], [3.996, 0.022, 17.061], [3.996, 1.508, 19.014], [5.994, 2.923, 19.024], [5.993, 4.266, 16.986], [3.996, 0.083, 21.01], [3.996, 1.494, 23.012], [5.994, 2.907, 23.027], [5.994, 4.318, 21.029], [3.996, 0.082, 25.011], [3.996, 1.495, 27.009], [5.994, 2.908, 27.028], [5.994, 4.319, 25.026], [3.996, 0.1, 29.013], [3.996, 1.438, 31.056], [5.993, 2.848, 30.972], [5.996, 4.333, 29.024], [3.996, 5.676, 17.063], [3.996, 7.157, 19.014], [5.994, 8.568, 19.031], [5.993, 9.914, 16.996], [3.996, 5.732, 21.011], [3.996, 7.144, 23.012], [5.994, 8.557, 23.026], [5.994, 9.972, 21.03], [3.996, 5.732, 25.012], [3.996, 7.146, 27.01], [5.994, 8.56, 27.028], [5.994, 9.97, 25.025], [3.996, 5.742, 29.01], [3.996, 7.094, 31.044], [5.998, 8.499, 30.973], [5.993, 9.986, 29.024]]}, "run_times": ["r²SCAN+rVV10 relaxation of a strained layer in VASP, 2 runs (4 to 32 atoms): 121 to 566 s each on 16 vCPUs (AMD EPYC).", "r²SCAN and HSE06 levels of a strained layer in VASP, 2 runs (4 to 32 atoms): 413 to 990 s each on 16 vCPUs (AMD EPYC).", "r²SCAN levels of a strained layer, without and with spin–orbit coupling, in VASP, 2 runs (4 to 32 atoms): 45 to 412 s each on 16 vCPUs (AMD EPYC).", "r²SCAN relaxation of the superlattice in VASP (128 atoms): 1,422 s on 60 vCPUs (AMD EPYC)."]}